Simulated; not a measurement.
{"material": "amorphous SiO₂/largely crystalline HfO₂ with an oxide layer of 75% Dy and 25% Ba", "family": "dipole layers between amorphous silica and largely crystalline hafnia", "design": {"dopant": "Dy", "codopant": "Ba", "share": 25}, "added_cations_1e14_per_cm2": {"Ba": 1.81, "Dy": 5.44}, "method": "Learned potentials made this structure. NEP89 quenched the two films, and PET-MAD relaxed them, and then, with every mass set to 25 u, melted the middle of the stack at 5000 K, held it at 3200 K for 4.5 ps, cooled it to 1400 K in 9 ps and then to 100 K, and relaxed it. r²SCAN in our DFT code at 500 eV (PAW, Γ point, dipole correction) then relaxed it for up to 12 steps, towards 0.12 eV/Å. Atoms tagged 0 stayed where the potentials put them, and those tagged 2 moved as one body. The undoped stacks' and crystalline oxides' values were calculated beforehand in our DFT code, with the same PAW files. A threshold shift is the vacuum step of a blank, which is the same stack with a layer of HfO₂, less this stack's. The learned potential is poor for open 4f shells, so it melted Y in place of Dy, and only the DFT relaxation tells the two apart. There Dy is trivalent, with its 4f electrons held in the core, so their levels are left out of the gap.", "check_against_measurements": "This method missed its check: for six elements, differences between mean shifts were 0.32 V off, where 0.25 was allowed and predicting no change gives 0.44. That supports a large change's direction, and not its size. The other quantities are unchecked. No measured shift was compared for Ba. Measured with Dy alone, in other stacks: about −0.25 V from a 1 nm cap, of which an unknown share reached the interface (Van Elshocht et al., Journal of Vacuum Science and Technology B 27, 209, 2009).", "limits": "There is no silicon channel, gate metal or fixed charge, and the layer was put at the interface by hand. The potentials have no explicit long-range electrostatics. PET-MAD's energies favour large dipoles more than r²SCAN's do, so it probably exaggerates differences between layers. The slab's free faces can set its gap. The melt's height is fixed by an assumed volume for each oxide, which the added thickness mostly repeats.", "note": "This is one small glass. Its step scatters from glass to glass by 0.6 to 1.2 V, depending on the layer, so only the mean of many is a prediction. A state's shares are as our DFT code divides it among the atoms, and another division would give other shares.", "caution": "Some of these results are doubtful; see the notes after them.", "zero_of_the_shifts": "The blank only adds HfO₂ to HfO₂, which should shift nothing, yet its vacuum step lies 0.26 ± 0.05 V from that of the stack with no layer, for an unknown cause. So the zero of these shifts is unsure by about that much, and those from the blank were mostly more negative than the measured ones.", "threshold_shift_of_all_cells_V": {"mean": -0.667, "standard_error": 0.075, "cells": 128, "mean_from_the_stack_with_no_layer": -0.402}, "r2SCAN": {"vacuum_step_hafnia_less_silica_eV": 0.006, "slab_gap_eV": 4.072, "highest_filled_state_shares": {"O": 0.95, "Si": 0.0, "Hf": 0.04, "Ba": 0.0, "Dy": 0.01}, "lowest_empty_state_shares": {"O": 0.6, "Si": 0.1, "Hf": 0.22, "Ba": 0.01, "Dy": 0.08}, "threshold_shift_V": -1.836, "largest_force_left_eV_per_angstrom": 0.089, "dopants": {"Ba": {"effective_coordination_number": 6.72, "oxygen_bond_angstrom": 2.837, "share_of_its_oxygens_on_Si": 0.36, "share_of_its_oxygens_on_Hf": 0.71}, "Dy": {"effective_coordination_number": 4.98, "oxygen_bond_angstrom": 2.255, "share_of_its_oxygens_on_Si": 0.59, "share_of_its_oxygens_on_Hf": 0.52}}, "Si_O_Si_bridges": 39, "oxygens_on_one_Si": 18, "O_O_bonds": 0}, "structure_from_the_learned_potentials": {"cell_angstrom": [10.5, 10.5, 29.0], "elements": "O O Si O O Si O O O O Si Si O Si O O Si Si Si O Si O O O Si Si O O O O Si Si O O O O Si O O O O O Si O Si Si O Si O O O O Si O O O O O O O O Si O Si Si Si O O Si O O O O O Hf O O O O O O Hf Hf Hf Hf O Hf Hf O O O O O O O Hf O Hf O O O O O O Hf O Hf Hf O O Hf O Hf O O O O O Hf Hf Hf O O Hf O O O Hf O O O Hf Hf O O Hf O O O O Hf Hf O O O O O O Ba O Ba Dy O O Dy Dy Dy O O O Dy O Dy", "tags": "1001110011011110011100101001010001101000000101000011000101100111111101012112212121111221111122222121122112221122212211111111222211122122121122221111111111111111111", "positions_angstrom": [[2.461, 3.062, 11.683], [4.109, 6.675, 7.17], [1.584, 4.051, 7.693], [9.481, 8.963, 12.453], [4.8, 6.308, 10.851], [2.955, 3.082, 10.133], [2.352, 7.379, 5.417], [8.678, 5.124, 7.31], [2.951, 1.539, 9.724], [8.946, 3.719, 9.416], [1.629, 8.667, 6.137], [10.164, 5.651, 14.795], [9.959, 7.107, 14.083], [2.085, 8.558, 9.31], [6.294, 0.42, 14.525], [1.655, 8.47, 7.764], [7.398, 9.168, 8.226], [5.218, 6.822, 15.272], [6.845, 0.468, 10.504], [2.95, 3.085, 14.167], [3.836, 0.393, 5.995], [2.869, 3.189, 7.225], [6.108, 8.098, 14.907], [0.127, 3.354, 7.529], [3.284, 6.892, 11.286], [7.943, 5.652, 5.946], [7.91, 9.407, 5.126], [0.98, 9.304, 10.164], [6.96, 10.434, 7.306], [5.4, 0.652, 9.838], [5.672, 6.67, 7.59], [6.789, 10.482, 5.685], [5.194, 10.15, 5.445], [3.488, 9.405, 9.43], [2.054, 0.872, 15.446], [5.534, 3.272, 6.351], [9.345, 7.349, 12.542], [0.074, 8.82, 5.649], [6.182, 8.06, 8.286], [6.534, 6.389, 6.258], [7.602, 4.289, 5.074], [2.514, 9.981, 5.743], [3.943, 3.288, 5.996], [2.67, 5.652, 12.174], [9.007, 8.393, 5.852], [5.949, 1.3, 13.222], [3.984, 0.674, 7.6], [2.973, 6.073, 6.164], [8.116, 2.613, 6.977], [3.692, 1.853, 5.241], [8.977, 3.82, 11.961], [1.792, 4.011, 9.381], [9.042, 3.619, 7.825], [3.614, 4.779, 5.342], [7.008, 1.477, 5.041], [3.583, 7.144, 15.17], [8.846, 6.849, 5.299], [2.469, 7.049, 9.86], [6.746, 4.45, 10.864], [8.65, 8.45, 7.45], [5.913, 5.393, 8.558], [3.965, 0.402, 9.166], [6.613, 2.747, 13.235], [8.047, 3.406, 10.723], [2.857, 1.978, 12.953], [5.426, 5.038, 10.066], [7.786, 6.964, 12.697], [4.381, 3.804, 9.968], [7.038, 2.917, 5.811], [7.63, 9.774, 9.718], [1.665, 5.462, 6.915], [6.677, 0.193, 12.11], [0.369, 5.953, 23.953], [1.284, 6.947, 18.65], [2.53, 3.864, 19.835], [8.009, 7.695, 21.944], [5.289, 0.699, 22.139], [8.788, 4.228, 18.03], [8.054, 2.443, 23.898], [3.932, 9.402, 20.39], [0.364, 2.454, 23.958], [5.11, 2.561, 18.287], [2.572, 8.001, 19.822], [10.113, 5.711, 18.269], [2.172, 6.93, 16.761], [0.362, 9.456, 23.959], [6.761, 4.194, 23.526], [8.134, 7.713, 19.761], [1.222, 4.266, 18.402], [2.626, 4.97, 16.063], [3.067, 8.225, 12.129], [5.717, 2.342, 16.524], [8.009, 4.192, 21.94], [8.054, 9.44, 23.904], [5.288, 4.199, 22.136], [1.511, 7.705, 23.53], [0.039, 0.701, 22.142], [3.109, 0.702, 19.77], [2.759, 7.71, 21.943], [4.04, 2.52, 20.355], [9.161, 9.451, 20.329], [8.009, 0.691, 21.946], [5.288, 7.702, 22.138], [9.278, 2.549, 20.369], [3.101, 5.097, 14.166], [0.037, 7.704, 22.143], [4.173, 2.45, 22.425], [6.76, 7.695, 23.529], [4.149, 4.379, 18.475], [9.361, 5.834, 20.259], [1.509, 0.704, 23.533], [8.058, 5.939, 23.899], [9.424, 2.448, 22.427], [0.254, 5.966, 16.281], [5.612, 2.447, 23.953], [2.805, 9.456, 23.903], [6.768, 5.896, 19.599], [1.558, 2.107, 20.015], [5.051, 6.161, 18.653], [0.502, 10.368, 16.001], [8.012, 4.043, 19.839], [3.673, 7.671, 18.075], [1.442, 8.642, 16.207], [6.999, 0.308, 19.776], [2.76, 4.202, 21.94], [2.81, 5.954, 23.894], [2.807, 2.457, 23.902], [9.426, 5.948, 22.427], [6.598, 8.875, 19.456], [0.86, 4.913, 13.914], [3.681, 6.132, 20.27], [9.422, 9.451, 22.43], [6.758, 0.694, 23.53], [5.151, 0.575, 18.87], [5.616, 5.948, 23.95], [4.177, 5.951, 22.421], [9.009, 7.354, 18.074], [0.038, 4.199, 22.142], [9.312, 10.361, 14.989], [6.673, 2.618, 19.563], [1.514, 4.202, 23.528], [4.172, 9.451, 22.428], [5.611, 9.447, 23.956], [2.76, 0.708, 21.946], [4.36, 1.352, 12.808], [5.197, 5.531, 14.177], [7.608, 1.886, 10.448], [3.174, 1.806, 17.925], [8.149, 2.2, 16.126], [10.264, 6.565, 11.493], [4.444, 10.243, 16.23], [7.22, 4.861, 13.296], [8.219, 0.639, 18.385], [8.815, 4.771, 14.783], [0.591, 4.669, 11.68], [1.202, 9.403, 12.22], [10.271, 0.816, 19.403], [5.591, 6.25, 16.737], [0.194, 1.376, 17.268], [1.736, 0.875, 12.78], [7.696, 9.287, 13.909], [1.634, 9.833, 19.33], [1.894, 2.813, 16.562]]}, "structure_after_r2SCAN": {"cell_angstrom": [10.5, 10.5, 29.0], "elements": "O O Si O O Si O O O O Si Si O Si O O Si Si Si O Si O O O Si Si O O O O Si Si O O O O Si O O O O O Si O Si Si O Si O O O O Si O O O O O O O O Si O Si Si Si O O Si O O O O O Hf O O O O O O Hf Hf Hf Hf O Hf Hf O O O O O O O Hf O Hf O O O O O O Hf O Hf Hf O O Hf O Hf O O O O O Hf Hf Hf O O Hf O O O Hf O O O Hf Hf O O Hf O O O O Hf Hf O O O O O O Ba O Ba Dy O O Dy Dy Dy O O O Dy O Dy", "tags": "1001110011011110011100101001010001101000000101000011000101100111111101012112212121111221111122222121122112221122212211111111222211122122121122221111111111111111111", "positions_angstrom": [[2.424, 3.005, 11.654], [4.109, 6.675, 7.17], [1.584, 4.051, 7.693], [9.318, 8.775, 12.587], [4.695, 6.176, 10.918], [2.919, 3.04, 10.106], [2.352, 7.379, 5.417], [8.678, 5.124, 7.31], [2.908, 1.5, 9.695], [8.9, 3.682, 9.415], [1.629, 8.667, 6.137], [9.892, 5.325, 14.796], [9.739, 6.806, 14.139], [2.051, 8.495, 9.334], [5.936, 0.091, 14.459], [1.655, 8.47, 7.764], [7.398, 9.168, 8.226], [4.905, 6.462, 15.394], [6.805, 0.398, 10.508], [2.785, 2.779, 14.154], [3.836, 0.393, 5.995], [2.869, 3.189, 7.225], [5.801, 7.735, 15.023], [0.127, 3.354, 7.529], [3.167, 6.773, 11.353], [7.943, 5.652, 5.946], [7.91, 9.407, 5.126], [0.914, 9.186, 10.19], [6.96, 10.434, 7.306], [5.376, 0.585, 9.809], [5.672, 6.67, 7.59], [6.789, 10.482, 5.685], [5.194, 10.15, 5.445], [3.438, 9.37, 9.437], [1.427, 0.536, 15.369], [5.534, 3.272, 6.351], [9.174, 7.163, 12.611], [0.074, 8.82, 5.649], [6.182, 8.06, 8.286], [6.534, 6.389, 6.258], [7.602, 4.289, 5.074], [2.514, 9.981, 5.743], [3.943, 3.288, 5.996], [2.505, 5.55, 12.228], [9.007, 8.393, 5.852], [5.774, 1.071, 13.194], [3.984, 0.674, 7.6], [2.973, 6.073, 6.164], [8.116, 2.613, 6.977], [3.692, 1.853, 5.241], [8.865, 3.721, 11.974], [1.766, 3.989, 9.372], [9.042, 3.619, 7.825], [3.614, 4.779, 5.342], [7.008, 1.477, 5.041], [3.268, 6.76, 15.262], [8.846, 6.849, 5.299], [2.441, 6.982, 9.874], [6.659, 4.349, 10.854], [8.65, 8.45, 7.45], [5.913, 5.393, 8.558], [3.929, 0.358, 9.162], [6.461, 2.505, 13.323], [7.98, 3.339, 10.708], [2.744, 1.821, 12.841], [5.368, 4.987, 10.048], [7.605, 6.772, 12.728], [4.343, 3.743, 9.88], [7.038, 2.917, 5.811], [7.643, 9.745, 9.717], [1.665, 5.462, 6.915], [6.595, 0.054, 12.084], [-0.23, 5.498, 24.016], [0.768, 6.548, 18.676], [2.037, 3.45, 19.894], [7.41, 7.24, 22.007], [4.69, 0.244, 22.202], [8.291, 3.806, 18.074], [7.455, 1.988, 23.962], [3.366, 8.956, 20.453], [-0.235, 1.998, 24.021], [4.602, 2.079, 18.335], [2.033, 7.554, 19.895], [9.61, 5.3, 18.305], [1.75, 6.54, 16.834], [-0.237, 9.001, 24.022], [6.163, 3.739, 23.589], [7.585, 7.25, 19.817], [0.756, 3.86, 18.43], [2.24, 4.588, 16.088], [2.945, 8.118, 12.179], [5.222, 1.81, 16.574], [7.41, 3.737, 22.004], [7.455, 8.985, 23.967], [4.69, 3.744, 22.199], [0.912, 7.25, 23.593], [-0.56, 0.246, 22.205], [2.565, 0.255, 19.8], [2.16, 7.255, 22.006], [3.503, 2.072, 20.395], [8.563, 9.014, 20.388], [7.41, 0.236, 22.009], [4.69, 7.247, 22.201], [8.736, 2.104, 20.434], [2.83, 4.792, 14.242], [-0.562, 7.249, 22.206], [3.574, 1.995, 22.488], [6.161, 7.24, 23.592], [3.667, 3.917, 18.508], [8.85, 5.385, 20.301], [0.91, 0.249, 23.596], [7.46, 5.484, 23.962], [8.826, 1.994, 22.49], [-0.133, 5.568, 16.329], [5.014, 1.992, 24.016], [2.206, 9.0, 23.966], [6.248, 5.441, 19.704], [1.044, 1.679, 20.031], [4.544, 5.699, 18.745], [0.044, 9.959, 16.131], [7.504, 3.601, 19.891], [3.192, 7.209, 18.191], [1.132, 8.283, 16.251], [6.487, -0.178, 19.831], [2.161, 3.747, 22.003], [2.211, 5.499, 23.957], [2.208, 2.002, 23.965], [8.828, 5.493, 22.49], [6.054, 8.398, 19.478], [0.622, 4.644, 13.898], [3.103, 5.631, 20.325], [8.824, 8.996, 22.493], [6.159, 0.239, 23.593], [4.63, 0.117, 18.94], [5.017, 5.493, 24.013], [3.578, 5.496, 22.484], [8.473, 6.906, 18.12], [-0.56, 3.744, 22.205], [8.835, 9.955, 15.178], [6.157, 2.197, 19.589], [0.915, 3.747, 23.591], [3.573, 8.996, 22.492], [5.013, 8.992, 24.02], [2.161, 0.253, 22.01], [4.236, 1.193, 12.639], [4.952, 5.204, 14.27], [7.56, 1.818, 10.447], [2.667, 1.327, 17.918], [7.696, 1.813, 16.218], [10.119, 6.441, 11.535], [3.986, 9.902, 16.139], [6.973, 4.647, 13.322], [7.699, 0.209, 18.444], [8.544, 4.455, 14.76], [0.459, 4.55, 11.668], [1.035, 9.248, 12.259], [9.747, 0.388, 19.49], [5.204, 5.864, 16.866], [-0.268, 0.986, 17.371], [1.615, 0.747, 12.61], [7.356, 8.945, 13.971], [1.083, 9.386, 19.36], [1.39, 2.428, 16.639]]}, "notes_on_the_results": {"known_limit": "Where our DFT code holds a lanthanide's 4f shell in the core, it uses pslibrary's PAW files with an added f projector. That projector was set by agreement with VASP, so a repeat in VASP isn't wholly independent. "}, "run_times": ["melt and quench of 2 cells with the learned potential PET-MAD, 64 runs (163 atoms): 2,041 to 4,757 s each on 4 vCPUs (AMD EPYC, Intel Xeon).", "r²SCAN relaxation in our DFT code, 128 runs (163 atoms): 119 to 1,450 s each on 16 vCPUs (AMD EPYC, Intel Xeon).", "HSE06 single point in our DFT code, 4 runs (163 atoms): 458 to 1,595 s each on 16 vCPUs (AMD EPYC, Intel Xeon)."]}